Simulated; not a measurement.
{"material": "A free film of polar orthorhombic (Pca2₁) Hf0.5Zr0.5O2 with (001) faces, 6 layers of cations thick, in a 1×2 cell, at its crystal's own lattice, with 2 × (OH⁻ added on the polarisation's positive face and H⁺ added on its negative one) in the cell, doped with 1 × (1 Mg for Hf and 1 O vacancy) in the cell", "series": ["A free film of polar orthorhombic (Pca2₁) Hf0.5Zr0.5O2 with (001) faces, 6 layers of cations thick, in a 1×2 cell, at its crystal's own lattice, with 2 × (OH⁻ added on the polarisation's positive face and H⁺ added on its negative one) in the cell, doped with 1 × (a dopant's neutral group) in the cell. What changes is the dopant.", "A free film of a compound in the phase polar orthorhombic (Pca2₁) with (001) faces, 6 layers of cations thick, in a 1×2 cell, at its crystal's own lattice, with 2 × (OH⁻ added on the polarisation's positive face and H⁺ added on its negative one) in the cell, doped with 1 × (1 Mg for the host's cation and 1 O vacancy) in the cell. What changes is the compound.", "A free film of Hf0.5Zr0.5O2, 6 layers of cations thick, with 4 in each, at its crystal's own lattice, doped with 1 × (1 Mg for Hf and 1 O vacancy) in the cell. What changes is the phase and its face."], "method": "Plane-wave PAW DFT in VASP 6.6.1, with static nuclei and a 600 eV cutoff, on a neutral periodic film of Zr12Hf11MgO49H4 with 14 Å of vacuum and a dipole correction. It was cut from the crystal's r²SCAN+rVV10 structure (indexed on a cell of 5.249, 5.038 and 5.061 Å at 90.0°, 90.0° and 90.0°), with a face of 5.038 × 10.498 Å at 90.0°. Hf and Zr fill alternate planes, which cross the film. Energies are on a 2×1 k-mesh that is shifted off Γ. Levels are on a 2×1 one with Γ, which can miss a band's edge, and so are HSE06's energies, as differences from r²SCAN+rVV10's. One-shot HSE06 is HSE06's energy and levels on r²SCAN+rVV10's orbitals, without self-consistency. There is no vibrational energy, substrate or electrode. The cell has 24 cation sites, 4 in each layer, so the dopants aren't dilute. At each depth the learned potential PET-MAD, with an electrostatic term of ours, searched their sites and surroundings, from the undoped film's r²SCAN+rVV10 structure. The dopants stay in the named layers of cations, or for an anion beside them, and anything that only balances their charge may lie about a layer further. The middle is only 2 layers under a face's, so it isn't the bulk. It is both central layers, which dopants may share, so the sign of the vacuum's step there can depend on which the search took. The faces' water and hydroxyls start as in the undoped film. Their protons may move, and their O may be replaced or taken, but they weren't otherwise searched again. A vacancy is the undoped film's site that ends empty, so one at an adsorbed water's or hydroxyl's place means that this has filled the vacancy in the lattice. A dopant may also take a Zr's place, and that Zr then takes a nearby Hf's in its layer. r²SCAN+rVV10 relaxed the lowest few, with every atom free and steps from PET-MAD, and the other functionals' values are single points on the lowest that keeps the phase, or failing that the lowest. For the solution energy the undoped film takes up 1 cation of rock-salt MgO and gives off 1 cation of monoclinic HfO2. By our own mark, a doped film keeps its phase if the bonds of the half of its cations that lie furthest from the dopants are, as vectors, within 0.16 Å of the undoped film's on average.", "known_errors": ["r²SCAN+rVV10's segregation energies, against 4 estimated from annealed surfaces (Y in ZrO2 and Al2O3, Ca in MgO and Mg in Al2O3): 143% off on average (our mark is 50%), and 3 are too large in size; 4 of 4 have the right sign. This missed our marks. Their trends across dopants, and the solution energies, are unchecked.", "The crystals' ionisation energies in HSE06, one-shot or self-consistent, against 9 from photoemission on oxides and GaN: 7% off on average (our mark is 10%), and 3 are too large in size; the changes between them are 71% off (mark 50%), and 24 of 27 go the right way. This missed our marks.", "A search with twice the effort, from another seed, found a lower form, by over 0.05 eV a cell, in 3 of 35 of the dopants' depths that keep their phase. The largest gain was 1.05 eV a cell, or 70% of their mean solution energy.", "With hydrogen on the faces, the levels depend on which of several nearly tied arrangements is lowest. In 33 of our first 94 watered films with several forms, those within 0.1 eV of each other differed by over 0.5 eV in the vacuum's step, and by up to 1.9 eV, or 30% of an ionisation energy.", "In PBEsol, Quantum ESPRESSO's energies for each area differ from VASP's by 1.1% on average, in 82 of our bare films.", "On average over the 306 of our bare Hf0.5Zr0.5O2 films that had both, one-shot HSE06 differs from self-consistent HSE06 by 0.2% in the energy for each area, +0.05 eV (+0.6%) in the ionisation energy and +0.13 eV (+2.4%) in the gap.", "A dopant's own empty level may be further off. One-shot gaps are wider than self-consistent ones by 10% in TiO2, 32% in CeO2, and within 5% of them in our other compounds that had both.", "A doped film often has several nearly tied forms, and which is lowest can change the vacuum's step by 1 eV, or as much as its whole size."], "doubts": ["Some of these results are doubtful; see the notes after them."], "thickness_at_the_crystal's_density_nm": 1.52, "the_polarisation's_positive_face": "bottom", "segregation_energy_eV_per_Mg": {"about": "The film's energy with the dopants there, over that with them in its middle.", "in the top layer": {"r²SCAN+rVV10": -0.974, "r²SCAN": -0.769, "PBEsol": -0.758, "LDA": -1.083, "one-shot HSE06": -0.748, "methods_agree_on_the_sign": "yes"}, "in the bottom layer": {"r²SCAN+rVV10": -0.464, "r²SCAN": -0.354, "PBEsol": -0.251, "LDA": -0.348, "one-shot HSE06": -0.285, "methods_agree_on_the_sign": "yes"}}, "about_the_edges": "Against the vacuum beside each face. The film's own edges are its last filled and first empty levels, wherever in the film they lie.", "the_undoped_film's_own_edges_eV": {"r²SCAN+rVV10": {"top": {"ionisation_energy": 5.89, "electron_affinity": 1.69}, "bottom": {"ionisation_energy": 6.86, "electron_affinity": 2.65}, "gap": 4.21}, "one-shot HSE06": {"top": {"ionisation_energy": 6.64, "electron_affinity": 1.31}, "bottom": {"ionisation_energy": 7.61, "electron_affinity": 2.27}, "gap": 5.33}}, "about_the_sites": "Coordinations are Hoppe's effective ones, with their weighted bond lengths, and charges are Bader's. A vacancy's place is the undoped film's O site that is left over when the others are paired with the doped film's anions. Those often move so that two or more sites share the vacancy, and another of them, a few Å away, could then as well have been given.", "with_the_dopants": {"in the top layer": {"search": "PET-MAD relaxed 968 starts, of which 2 left the phase, and r²SCAN+rVV10 relaxed 3. Of PET-MAD's starts, 10 came from the forms that like dopants or hosts take. The others ended +0.10 and +0.10 eV from this one.", "r²SCAN+rVV10_change_in_the_bonds_far_from_them_A": 0.01, "that_change_in_each_layer_from_the_top_A": [0.78, 0.19, 0.06, 0.02, 0.01, 0.01], "solution_energy_eV_per_Mg": {"r²SCAN+rVV10": -0.183, "r²SCAN": -0.183, "PBEsol": -0.248, "LDA": -0.274, "one-shot HSE06": -0.284, "methods_agree_on_the_sign": "yes"}, "change_from_the_undoped_film_in_the_top's_vacuum_over_the_bottom's_eV": {"r²SCAN+rVV10": -0.04, "r²SCAN": -0.04, "PBEsol": -0.06, "LDA": -0.06}, "the_film's_own_edges_eV": {"r²SCAN+rVV10": {"top": {"ionisation_energy": 5.65, "electron_affinity": 1.64}, "bottom": {"ionisation_energy": 6.65, "electron_affinity": 2.64}, "gap": 4.01}, "one-shot HSE06": {"top": {"ionisation_energy": 6.43, "electron_affinity": 1.19}, "bottom": {"ionisation_energy": 7.43, "electron_affinity": 2.19}, "gap": 5.24}}, "r²SCAN+rVV10_sites": [{"what": "Mg", "depth_under_the_top_layer_A": 0.07, "coordination": 4.8, "bond_A": 2.045, "bader_charge_e": 1.7}, {"what": "O vacancy", "depth_under_the_top_layer_A": -1.43, "distances_to_those_before_A": [2.47]}]}, "in the middle": {"search": "PET-MAD relaxed 731 starts, of which 84 left the phase, and r²SCAN+rVV10 relaxed 6. Of PET-MAD's starts, 15 came from the forms that like dopants or hosts take. The others ended +0.04, +0.10 (out of the phase), +0.26, +0.26 and +0.34 eV from this one.", "r²SCAN+rVV10_change_in_the_bonds_far_from_them_A": 0.1, "that_change_in_each_layer_from_the_top_A": [0.5, 0.54, 0.32, 0.17, 0.05, 0.03], "solution_energy_eV_per_Mg": {"r²SCAN+rVV10": 0.792, "r²SCAN": 0.586, "PBEsol": 0.51, "LDA": 0.809, "one-shot HSE06": 0.464, "methods_agree_on_the_sign": "yes"}, "change_from_the_undoped_film_in_the_top's_vacuum_over_the_bottom's_eV": {"r²SCAN+rVV10": 1.29, "r²SCAN": 1.3, "PBEsol": 1.21, "LDA": 1.23}, "the_film's_own_edges_eV": {"r²SCAN+rVV10": {"top": {"ionisation_energy": 7.12, "electron_affinity": 3.01}, "bottom": {"ionisation_energy": 6.77, "electron_affinity": 2.67}, "gap": 4.1}, "one-shot HSE06": {"top": {"ionisation_energy": 7.86, "electron_affinity": 2.57}, "bottom": {"ionisation_energy": 7.52, "electron_affinity": 2.22}, "gap": 5.3}}, "r²SCAN+rVV10_sites": [{"what": "Mg", "depth_under_the_top_layer_A": 5.12, "coordination": 4.9, "bond_A": 2.104, "bader_charge_e": 1.71}, {"what": "O vacancy", "depth_under_the_top_layer_A": 3.37, "distances_to_those_before_A": [2.1]}]}, "in the bottom layer": {"search": "PET-MAD relaxed 915 starts, of which 0 left the phase, and r²SCAN+rVV10 relaxed 3. Of PET-MAD's starts, 10 came from the forms that like dopants or hosts take. The others ended +0.00 and +0.09 eV from this one.", "r²SCAN+rVV10_change_in_the_bonds_far_from_them_A": 0.01, "that_change_in_each_layer_from_the_top_A": [0.0, 0.01, 0.02, 0.05, 0.13, 0.48], "solution_energy_eV_per_Mg": {"r²SCAN+rVV10": 0.328, "r²SCAN": 0.232, "PBEsol": 0.259, "LDA": 0.461, "one-shot HSE06": 0.179, "methods_agree_on_the_sign": "yes"}, "change_from_the_undoped_film_in_the_top's_vacuum_over_the_bottom's_eV": {"r²SCAN+rVV10": -0.34, "r²SCAN": -0.35, "PBEsol": -0.29, "LDA": -0.28}, "the_film's_own_edges_eV": {"r²SCAN+rVV10": {"top": {"ionisation_energy": 5.55, "electron_affinity": 1.8}, "bottom": {"ionisation_energy": 6.86, "electron_affinity": 3.11}, "gap": 3.74}, "one-shot HSE06": {"top": {"ionisation_energy": 6.32, "electron_affinity": 1.37}, "bottom": {"ionisation_energy": 7.63, "electron_affinity": 2.67}, "gap": 4.96}}, "r²SCAN+rVV10_sites": [{"what": "Mg", "depth_under_the_top_layer_A": 12.58, "coordination": 4.6, "bond_A": 2.037, "bader_charge_e": 1.69}, {"what": "O vacancy", "depth_under_the_top_layer_A": 12.67, "distances_to_those_before_A": [2.22]}]}}, "r²SCAN+rVV10_structure_with_the_dopants_in_the_top_layer": {"cell_A": [[5.038, 0.0, 0.0], [-0.003, 10.498, 0.0], [0.0, 0.0, 30.8]], "fractional_positions": {"H": "0.6975 0.9689 0.7728; 0.4622 0.3932 0.7569; 0.6929 0.4535 0.2394; 0.3038 0.1771 0.2272", "O": "0.6489 0.9853 0.7434; 0.5206 0.3629 0.7291; 0.4905 0.6416 0.7273; 0.1094 0.9250 0.6726; 0.9448 0.1798 0.6708; 0.9370 0.6753 0.6695; 0.0611 0.4353 0.6673; 0.4716 0.1126 0.6523; 0.5732 0.8620 0.6515; 0.5432 0.3693 0.6474; 0.4686 0.6121 0.6451; 0.9395 0.0552 0.5905; 0.1024 0.8092 0.5895; 0.0855 0.3077 0.5865; 0.9367 0.5609 0.5850; 0.4753 0.1265 0.5693; 0.5593 0.8783 0.5684; 0.5515 0.3780 0.5668; 0.4719 0.6260 0.5657; 0.9336 0.1800 0.5070; 0.0888 0.9320 0.5061; 0.0904 0.4329 0.5059; 0.9368 0.6818 0.5056; 0.4711 0.1111 0.4866; 0.5559 0.3642 0.4855; 0.5593 0.8653 0.4854; 0.4738 0.6142 0.4840; 0.0952 0.3077 0.4279; 0.1079 0.8051 0.4253; 0.9363 0.0558 0.4248; 0.9317 0.5566 0.4240; 0.4667 0.1225 0.4049; 0.5495 0.3782 0.4046; 0.4715 0.6256 0.4013; 0.5663 0.8768 0.4013; 0.9032 0.1954 0.3505; 0.0955 0.9325 0.3474; 0.9382 0.6841 0.3459; 0.0851 0.4382 0.3457; 0.4408 0.1211 0.3242; 0.5408 0.3652 0.3234; 0.5570 0.8722 0.3164; 0.4768 0.6155 0.3151; 0.8781 0.0526 0.2806; 0.0648 0.3026 0.2687; 0.1304 0.8176 0.2642; 0.9381 0.5681 0.2613; 0.5404 0.3954 0.2409; 0.4279 0.1163 0.2393", "Zr": "0.7070 0.5059 0.6882; 0.2931 0.7432 0.6855; 0.7463 0.2321 0.6108; 0.7543 0.7283 0.6065; 0.2833 0.2606 0.5262; 0.2833 0.7617 0.5259; 0.7454 0.2254 0.4448; 0.7551 0.7300 0.4438; 0.2668 0.2613 0.3659; 0.3046 0.7651 0.3612; 0.8136 0.7318 0.2871; 0.7108 0.2294 0.2811", "Hf": "0.7703 0.0146 0.6841; 0.2904 0.9816 0.6103; 0.2685 0.4746 0.6069; 0.7468 0.0121 0.5275; 0.7398 0.5109 0.5256; 0.2768 0.4800 0.4455; 0.2827 0.9772 0.4445; 0.7268 0.5083 0.3631; 0.7425 0.0189 0.3607; 0.2413 0.9911 0.2849; 0.2440 0.4649 0.2836", "Mg": "0.2729 0.2759 0.6831"}}, "notes_on_the_results": {"doubts": ["With the host's own atoms put back, the film with the dopants in the top layer relaxes in PET-MAD to 0.47 eV over the undoped film, so its values probably include a lasting rearrangement of the host or its protons.", "With the dopants in the middle, the bonds of a face's layer change by 0.50 Å, though the film passes our mark, so the values that count from it include that rearrangement."]}, "run_times": ["a crystal's r²SCAN+rVV10 relaxation in VASP, with steps from PET-MAD, 2 runs (12 atoms): 219 to 473 s each on 16 vCPUs (AMD EPYC).", "a search of the faces with the learned potential PET-MAD, 4 runs (36 to 78 atoms): 232 to 714 s each on 16 vCPUs (AMD EPYC).", "a film's r²SCAN+rVV10 relaxation in VASP, with steps from PET-MAD, 18 runs (77 to 78 atoms): 577 to 3,172 s each on 16 vCPUs (AMD EPYC, Intel Xeon).", "a search of the dopants' sites with the learned potential PET-MAD, 16 runs (77 atoms): 258 to 926 s each on 32 vCPUs (AMD EPYC, Intel Xeon).", "a search of the dopants' sites with the learned potential PET-MAD, 8 runs (77 atoms): 80 to 165 s each on 8 vCPUs (AMD EPYC, Intel Xeon).", "a film's single points in VASP, in r²SCAN+rVV10, r²SCAN, PBEsol and the LDA, with Bader's charges by critic2, 4 runs (77 to 78 atoms): 1,858 to 2,429 s each on 16 vCPUs (AMD EPYC, Intel Xeon).", "a film's r²SCAN+rVV10 single point in VASP, as a triplet, 4 runs (77 to 78 atoms): 2,187 to 4,371 s each on 16 vCPUs (AMD EPYC, Intel Xeon).", "a film's one-shot HSE06 single point in VASP, after one in r²SCAN+rVV10, 4 runs (77 to 78 atoms): 576 to 1,425 s each on 32 vCPUs (AMD EPYC, Intel Xeon).", "a crystal's single points in VASP, in r²SCAN+rVV10, r²SCAN, PBEsol and the LDA, with Bader's charges by critic2, 2 runs (2 to 24 atoms): 78 to 470 s each on 8 vCPUs (AMD EPYC).", "a crystal's one-shot HSE06 single point in VASP, after one in r²SCAN+rVV10 (24 atoms): 182 s on 16 vCPUs (AMD EPYC).", "a crystal's r²SCAN+rVV10 relaxation in VASP, with steps from PET-MAD (2 atoms): 70 s on 8 vCPUs (AMD EPYC).", "a crystal's one-shot HSE06 single point in VASP, after one in r²SCAN+rVV10, 2 runs (2 to 12 atoms): 25 to 135 s each on 8 vCPUs (AMD EPYC).", "a crystal's single points in VASP, in r²SCAN+rVV10, r²SCAN, PBEsol and the LDA, with Bader's charges by critic2 (12 atoms): 176 s on 16 vCPUs (AMD EPYC)."]}